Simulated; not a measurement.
{"formula": "MgGeTeO6", "space_group": "P-31c", "property": "point defect", "of": {"defect": "Mg vacancy"}, "method": {"name": "HSE06 supercell at one k-point, with the atoms held where r²SCAN left them after a search in PBEsol, and corrected for its size", "program": "VASP 6.6.1, with our DFT code for the band gap and the permittivities, and pydefect 0.10.1 for the correction", "known_error": "This sort of defect wasn't checked systematically, but donors' levels deeper than 0.1 eV were 0.3 eV from measured ones on average, and anion vacancies' 0.5 eV; it binds localised holes less deeply than our study in r²SCAN, by up to 2 eV in the widest gaps."}, "notes": ["Charges from +4 to −2 were calculated, in a supercell of 72 atoms whose images lie 9.9 Å apart. There, at one mean-value k-point, away from Γ, VASP relaxed 48 defect structures with PBEsol, and then, with r²SCAN, the best at each charge that the defect held. A relaxation stops, often at its first step in the second functional, once it is predicted to gain under 4 meV more in the first or 8 meV in the second, and that gain is counted. One that runs out of steps may have up to 50 meV left. The size correction (after Kumagai and Oba) uses a static permittivity of 7.8 to 10.6 by axis.", "VASP then ran HSE06 on six of the defect's structures and on the perfect cell, with the atoms held. Those are the states that were stable in r²SCAN or might become so, and the hybrid hasn't tested any other charge. The valence-band top is the perfect cell's highest level, moved by r²SCAN's step from its k-point to the true top, and the gap of 4.7 eV is HSE06's by our DFT code. These values leave out spin–orbit coupling, which hardly changes the ground state's gap.", "At a charge of 0 or above, the vacancy's holes can bond the anions around it in many ways. So further starting structures brought those anions together, or moved one towards the empty site. The most promising new structures, if any, were also relaxed in r²SCAN, and count where it finds them clearly lower. A still lower one isn't ruled out.", "Each charge's spin was chosen at a k-point that splits degenerate levels, and in PBEsol unless another came close there, so a higher one may be the true one. Only the nearest neighbours are listed, so longer bonds may be left out.", "The remaining notes are on the crystal's structure and ground state.", "The gap in r²SCAN is typically 20 to 30% too narrow, by our tests."], "caution": "Some of these results are doubtful; see the notes after them.", "structure": {"cell": {"a": 4.969, "c": 9.096}, "sites": [["Mg", "2b", 0, 0, 0], ["Ge", "2c", "1/3", "2/3", 0.25], ["Te", "2d", "2/3", "1/3", 0.25], ["O", "12i", 0.0045, 0.359, 0.1354]], "relaxed_in": "r²SCAN", "starting_structure": "a calculated one from the Alexandria database"}, "values": {"host_band_gap_eV": 4.73, "stable_charges": null, "transition_levels": [{"charges": "+4/+2", "above_valence_band_eV": null, "below_conduction_band_eV": null}, {"charges": "+2/-2", "above_valence_band_eV": null, "below_conduction_band_eV": null}]}, "ground_state": {"method": "r²SCAN", "program": "our DFT code", "energy_above_hull_meV_per_atom": 0, "magnetic_order": "none"}, "notes_on_the_results": {"notes": ["As the Fermi level rises through the gap, the defect's charge seems to go from +4 to +2, then −2. (+4/+2) isn't settled: at a charge of +3, no state was found that holds its electron, but with a calculated band mass of 0.39 free-electron masses that would be bound too tightly for a hydrogen-like model. Whatever that state's energy, the charges +4 and +2 cross 0.48 eV above the valence-band top and 4.25 eV below the conduction-band bottom. The charge of +2 may not be stable at all, since the state at a charge of +3 may lie lower. (+2/−2) isn't settled: at a charge of 0, a further hole may well be held like the one before it, but this method can't show by how much. The charge of +2 may not be stable at all, since the state at a charge of 0 may lie lower.", "Counting from the valence-band top, the study from r²SCAN's energies, in the same gap, has (+4/+2) unsettled at 0.38 eV; (+2/−1) unsettled at 1.17 eV; (−1/−2) at 1.73 eV. That study's energy at a charge of −1 isn't plain r²SCAN's, whose self-interaction tends to spread a carrier. The trapped hole's energy is taken from its orbital, as calculated in the same structure without that carrier. Not all of that study's levels are settled.", "At a charge of −2, its 6 nearest O (at first 2.16 Å away) move about 0.05 Å outwards. At a charge of +2, with two unpaired electrons and 85% of the atoms' spin on two O, one O atom nearby moves 2.3 Å, into the empty site, and then has 1 O at 1.26 Å. At a charge of +4, one O atom nearby moves 2.2 Å, into the empty site, and then has 2 O at 1.31 to 1.50 Å, while one other O atom moves 1.7 Å towards the site, and 4 atoms have between them formed 3 O–O bonds of 1.31 to 1.51 Å.", "At a charge of +2, HSE06 leaves a force of 1.8 eV/Å, net of any in the perfect cell, on an atom, so that state might gain up to some tenths of an eV by relaxing. With self-interaction taken out, the study in r²SCAN traps a hole 1.73 eV from the valence-band top, at a charge of −1. Methods can differ by half an eV or more on such a carrier, even on one structure.", "These further numbers aren't settled. By HSE06's own states, at +4, +2, +1, −1 and −2, (+2/−2) lies 1.30 eV above the valence-band top.", "The study in r²SCAN has these doubts, which the hybrid hasn't tested. With the Fermi level at the valence-band top, Ge on Mg's site and a distant vacancy of Ge together cost 0.8 eV less, so there this vacancy may turn into such a pair.", "HSE06 often makes so wide a gap too narrow, by a few tenths of an eV or, in the widest, by over 2 eV, so levels may lie further from one edge or both than is given, and one just inside the true gap may be missed."]}, "run_times": {"this_property": ["Our DFT code, r²SCAN single point (18 atoms, 75 k-points): 8 s on 4 vCPUs (Intel Xeon Platinum 8488C).", "Our DFT code, HSE06 single point with band energies (18 atoms, 32 k-points, bands at 3 k-points): 45 s on 16 vCPUs (Intel Xeon Platinum 8488C).", "Our DFT code, r²SCAN single point with band energies (18 atoms, 144 k-points, bands at 4 k-points): 15 s on 4 vCPUs (Intel Xeon 6975P-C).", "Our DFT code, r²SCAN DFPT Γ-point phonons, permittivity and Born charges with their ground state (18 atoms, 75 k-points, further k-points of its own for the field's response): 29 s on 16 vCPUs (AMD EPYC).", "pydefect, finite-size charge corrections, 63 runs: 2 to 5 s each on 4 vCPUs, summing to 2.5 min.", "Its runs, timed or not, include those on the perfect crystal, and the semilocal search for the defect's structures."]}}